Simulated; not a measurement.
{"formula": "CaBi2(O2)(PO4)2", "space_group": "Fdd2", "property": "refractive index and optical absorption", "method": {"name": "r²SCAN with spin–orbit coupling, by independent particles, with the shift that would give HSE06's gap without the coupling, and without excitons, local fields or phonons", "program": "dft", "known_error": "In our tests it missed 15 measured gaps of compounds of Tl, Pb or Bi by 0.4 eV on average, mostly too low, and eight refractive indices were 4% too high."}, "notes": ["Each transition is smeared by 0.1 eV, which limits how well an onset is placed.", "Local fields, which are strong in a molecule or a molecular ion, would lower the index most along its bonds, and can halve the birefringence.", "The remaining notes are on the crystal's structure and ground state.", "The gap in r²SCAN is typically 20 to 30% too narrow, by our tests.", "With spin–orbit coupling a gap in r²SCAN is usually too narrow, so it needn't be nearer the real one than the gap without."], "structure": {"cell": {"a": 13.73, "b": 15.529, "c": 8.066}, "sites": [["Ca", "8a", 0, 0, 0], ["Bi", "16b", 0.1198, 0.1256, 0.5861], ["P", "16b", 0.0143, 0.3047, 0.4495], ["O", "16b", -0.0036, 0.4535, 0.9493], ["O", "16b", 0.0128, 0.1231, 0.8272], ["O", "16b", 0.0266, 0.3507, 0.6186], ["O", "16b", 0.0693, 0.2622, 0.9673], ["O", "16b", 0.1072, 0.2567, 0.3993]], "relaxed_in": "r²SCAN", "starting_structure": "a calculated one from the Alexandria database"}, "values": {"refractive_index_at_long_wavelengths": 1.96, "electronic_permittivity": 3.85, "refractive_index_at_589_nm": 2.06, "refractive_index_at_589_nm_by_polarisation": {"along a": 2.15, "along b": 2.04, "along c": 2.01}, "birefringence_at_long_wavelengths": 0.073, "birefringence_at_589_nm": 0.144, "abbe_number": null, "onset_of_direct_absorption_at_1_per_μm_eV": 2.7, "onset_above_band_gap_eV": 0.03, "onset_of_direct_absorption_at_10_per_μm_eV": 3.13, "direct_absorption_at_589_nm_per_μm": 0, "efficiency_of_an_ideal_solar_cell_0.5_μm_thick_by_direct_absorption_percent": 8.4}, "ground_state": {"method": "r²SCAN", "program": "dft", "energy_above_hull_meV_per_atom": 125, "magnetic_order": "none"}, "notes_on_the_results": {"notes": ["Every transition is moved up by 0.91 eV, which without the coupling would make the least direct gap 3.10 eV, as in HSE06. The coupling narrows r²SCAN's least direct gap by 0.40 eV, to 1.79 eV, which the shift makes 2.70 eV. It narrows r²SCAN's band gap by 0.43 eV, and the same change turns the 3.10 eV in HSE06 into 2.68 eV.", "Some polarisation reaches 1 per μm at 2.70 eV, and at 3.16 eV all of them do, a spread of 0.46 eV. By axis, it is first reached at 2.70 eV along a, 3.16 eV along b and 2.80 eV along c.", "Up to 10 eV, the mean ε₂, smoothed by 0.1 eV, has peaks of 2.0 at 3.3 eV, 3.0 at 7.2 eV and 2.8 at 9.3 eV.", "The mean index rises by 0.1342 from 656 to 486 nm, for an Abbe number of 7.9, which doesn't count, since the crystal absorbs at or near those wavelengths.", "Sunlight (AM1.5G) offers 4.2 mA/cm² above the band gap of 2.68 eV, of which a film 500 nm thick on a mirror, with no reflection at its front, absorbs 3.8. With only the radiative loss of a perfect absorber with that gap, a film's efficiency would be 8.4%.", "Without the coupling, by the same functional and shift, absorption would reach 1 per μm at 3.10 eV, which is at its band gap of 3.10 eV; the spread between polarisations would be 0.92 eV; the index at 589 nm would be 1.97; the Abbe number would be 16.7; a film's efficiency would be 3.3%.", "HSE06's own gap with the coupling is 2.56 eV, where this spectrum takes 2.68."]}, "run_times": {"this_property": ["r²SCAN single point (30 atoms, 3×3×3 k-mesh): 14 s on 4 vCPUs (AMD EPYC).", "HSE06 single point with band energies (30 atoms, 3×3×3 k-mesh, bands at 2 k-points): 44 s on 16 vCPUs (AMD EPYC).", "r²SCAN+SOC single point with band energies (30 atoms, 3×3×3 k-mesh, with a search for the band edges over many further k-points): 21 s on 16 vCPUs (AMD EPYC).", "r²SCAN+SOC single point with independent-particle optics (30 atoms, 32 k-points, 864-point k-mesh for the optics, 424 bands): 14 min on 16 vCPUs (AMD EPYC).", "r²SCAN single point with independent-particle optics (30 atoms, 32 k-points, 864-point k-mesh for the optics, 212 bands): 2.5 min on 16 vCPUs (AMD EPYC).", "r²SCAN single point with independent-particle optics (30 atoms, 45 k-points, 212 bands, k·p interpolation between the k-points): 1.9 min on 4 vCPUs (AMD EPYC).", "Together these used 4.7 vCPU-hours."]}}